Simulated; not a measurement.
{"formula": "Ru2GaAl", "space_group": "Fm-3m", "property": "optical response and colour of a metal", "method": {"name": "r²SCAN", "program": "dft", "known_error": "In our tests on 21 metals, its reflectance near 633 nm missed the measured one by 4 percentage points in the median, but by 19 to 28 in copper, TiN and AuAl₂, and in an earlier test by 38 in VN."}, "notes": ["The spectrum is that of independent particles, without local fields or spin–orbit coupling. The free electrons' damping isn't calculated, but taken as 0.1 eV. The transitions between bands are smeared by 0.1 eV, and their lifetimes, which would smooth peaks and dips, are left out.", "A reflectance is a flat surface's at normal incidence, and the colour is that of its mirror reflection in daylight. They and ε are means over polarisations. The film is free-standing and has that mean ε, and the sunlight is AM1.5G. The sphere is far smaller than the wavelength, and a value for a range is a mean over photon energy. The dip is the lowest clear local minimum from 390 to 750 nm, and its place is only rough.", "The lowest plasmon is taken as the first energy at which ε₁ rises through zero with an ε₂ under 2, or under 5 if that zero is sharp. The strongest peak of energy loss can lie far higher."], "caution": "The crystal's structure or ground state is in some doubt; see the notes after the results.", "structure": {"cell": {"a": 5.98}, "sites": [["Ru", "8c", 0.25, 0.25, 0.25], ["Ga", "4a", 0, 0, 0], ["Al", "4b", 0.5, 0.5, 0.5]], "relaxed_in": "r²SCAN", "starting_structure": "a calculated one from the Alexandria database"}, "values": {"unscreened_plasma_energy_of_free_electrons_eV": 7.27, "lowest_plasmon_eV": 2.08, "interband_onset_eV": null, "width_of_clear_window_above_plasmon_eV": 0.0, "reflectance_percent": {"450 nm": 39, "550 nm": 23, "633 nm": 47, "650 nm": 57}, "permittivity_at_633_nm": {"ε1": -2.4, "ε2": 3.4}, "dip_in_reflectance": {"wavelength_nm": 570, "reflectance_percent": 22}, "interband_ε2": {"0.5 eV": 29, "0.75 eV": 9.4, "1 eV": 4.1, "1.25 eV": 2.3, "1.5 eV": 1.5, "2 eV": 2.9, "3 eV": 12, "5 eV": 5.4}, "plasmonic_quality_−ε1/ε2_at_633_nm": 0.72, "colour_CIELAB": {"L*": 60, "a*": 18, "b*": -14, "C*": 23}, "sunlight_absorbed_by_an_opaque_piece_percent": 32, "daylight_through_a_10_nm_film_percent": 60, "absorption_of_a_small_sphere_in_water_um2_per_um3": {"400 to 700 nm": 25, "700 to 1350 nm": 3.6}, "mean_interband_ε2_from_800_to_2500_nm": 6.9}, "ground_state": {"method": "r²SCAN", "program": "dft", "energy_above_hull_meV_per_atom": 7, "magnetic_order": "none"}, "notes_on_the_results": {"notes": ["With the transitions between bands, the lowest plasmon lies at 2.08 eV, where the mean ε₁ rises through zero and ε₂, with the free electrons' part, is 3.9. With such a loss a zero counts only if its width is under a fifth of its energy, and this one's width is 0.41 eV.", "Up to 8 eV, the mean ε₂ of the transitions between bands has local peaks of 14 at 4.0 eV and 9.9 at 6.9 eV. It is already over 1 at 0.3 eV, the lowest energy that is looked at, so no onset is given. It is over 1 at the plasmon, so no clear window, in which it would stay under 1, opens there.", "Between 0.5 and 5 eV, a small sphere of it in water absorbs with its most prominent peak at 1.90 eV, where its cross-section for each volume is 64 μm² per μm³ and ε is −3.7 + 3.2i. By 5 eV that cross-section has risen further, to 83. The sphere's plasmon needs ε₁ near −3.5 and a small ε₂.", "The remaining notes are on the crystal's structure and ground state.", "Another structure of this formula, one from Alexandria in space group P4/mmm, lies 5 meV per atom below the crystal."]}, "run_times": {"this_property": ["r²SCAN single point with independent-particle optics (4 atoms, 10×10×10 k-mesh, 53 bands, k·p interpolation between the k-points): 22 s on 4 vCPUs (AMD EPYC)."]}}